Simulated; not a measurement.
{"material": "amorphous SiO₂/largely crystalline HfO₂ with an oxide layer of 50% Lu and 50% V", "family": "dipole layers between amorphous silica and largely crystalline hafnia", "design": {"dopant": "V", "codopant": "Lu", "share": 50}, "added_cations_1e14_per_cm2": {"Lu": 3.63, "V": 3.63}, "method": "Learned potentials made this structure. NEP89 quenched the two films, and PET-MAD relaxed them, and then, with every mass set to 25 u, melted the middle of the stack at 5000 K, held it at 3200 K for 4.5 ps, cooled it to 1400 K in 9 ps and then to 100 K, and relaxed it. r²SCAN at 500 eV (PAW, Γ point, dipole correction) then relaxed it for up to 12 steps, towards 0.12 eV/Å. Atoms tagged 0 stayed where the potentials put them, and those tagged 2 moved as one body. The undoped stacks' and crystalline oxides' values were calculated beforehand in the DFT code, with the same PAW files. A threshold shift is the vacuum step of a blank, which is the same stack with a layer of HfO₂, less this stack's.", "check_against_measurements": "This method missed its check: for six elements, differences between mean shifts were 0.32 V off, where 0.25 was allowed and predicting no change gives 0.44. That supports a large change's direction, and not its size. The other quantities are unchecked. No measured shift was compared for Lu. No measured shift was compared for V.", "limits": "There is no silicon channel, gate metal or fixed charge, and the layer was put at the interface by hand. The potentials have no explicit long-range electrostatics. PET-MAD's energies favour large dipoles more than r²SCAN's do, so it probably exaggerates differences between layers. The slab's free faces can set its gap. The melt's height is fixed by an assumed volume for each oxide, which the added thickness mostly repeats.", "note": "This is one small glass. Its step scatters from glass to glass by 0.6 to 1.2 V, depending on the layer, so only the mean of many is a prediction. A state's shares are as the DFT code divides it among the atoms, and another division would give other shares.", "zero_of_the_shifts": "The blank only adds HfO₂ to HfO₂, which should shift nothing, yet its vacuum step lies 0.26 ± 0.05 V from that of the stack with no layer, for an unknown cause. So the zero of these shifts is unsure by about that much, and those from the blank were mostly more negative than the measured ones. This layer's mean shift is negative from the blank and positive from the stack with no layer, so the calculation doesn't show which way it moves a threshold.", "threshold_shift_of_all_cells_V": {"mean": -0.132, "standard_error": 0.076, "cells": 128, "mean_from_the_stack_with_no_layer": 0.132}, "r2SCAN": {"vacuum_step_hafnia_less_silica_eV": -1.277, "slab_gap_eV": 2.201, "highest_filled_state_shares": {"O": 0.93, "Si": 0.0, "Hf": 0.07, "V": 0.0, "Lu": 0.0}, "lowest_empty_state_shares": {"O": 0.25, "Si": 0.01, "Hf": 0.01, "V": 0.72, "Lu": 0.01}, "threshold_shift_V": -0.65, "largest_force_left_eV_per_angstrom": 0.048, "dopants": {"Lu": {"effective_coordination_number": 5.05, "oxygen_bond_angstrom": 2.19, "share_of_its_oxygens_on_Si": 0.35, "share_of_its_oxygens_on_Hf": 0.41}, "V": {"effective_coordination_number": 3.8, "oxygen_bond_angstrom": 1.705, "share_of_its_oxygens_on_Si": 0.13, "share_of_its_oxygens_on_Hf": 0.53}}, "Si_O_Si_bridges": 44, "oxygens_on_one_Si": 8, "O_O_bonds": 0}, "structure_from_the_learned_potentials": {"cell_angstrom": [10.5, 10.5, 30.0], "elements": "O O O O Si O O Si Si Si O O Si O O O O Si Si O O O O O Si Si O Si O O O O O Si Si Si O Si Si Si Si O O O O O O Si O O O O O O O O O O Si Si Si O O Si O O Si O O O Si O O O O O Hf O O Hf O O O O Hf O O O O O O O Hf O Hf O Hf O O Hf O O Hf Hf Hf Hf O Hf Hf O O Hf O O Hf O O O O O O Hf Hf O Hf O O O O O Hf Hf Hf O O Hf O Hf O O Hf O O O V O Lu O O O Lu O O V Lu O O O O O O V O O V Lu O O", "tags": "101101000001100010010001011001010111111110001101100101011110111010010001211112222122122111112211122211121112211212122121211121121212222212211222111111111111111111111111", "positions_angstrom": [[2.248, 6.291, 10.65], [8.428, 9.501, 7.605], [1.346, 2.664, 9.68], [0.606, 9.692, 15.293], [6.46, 1.243, 6.128], [8.74, 8.589, 12.374], [7.334, 5.438, 5.845], [0.918, 10.482, 6.643], [5.293, 10.36, 8.373], [8.407, 6.592, 6.304], [3.147, 2.494, 6.212], [8.98, 4.397, 12.311], [7.476, 8.025, 11.582], [2.041, 4.934, 6.182], [6.105, 4.55, 8.095], [6.341, 0.931, 7.721], [5.182, 10.348, 9.98], [0.314, 2.493, 8.455], [7.405, 8.448, 8.3], [1.724, 10.204, 10.285], [0.814, 1.424, 7.365], [8.409, 8.034, 5.473], [5.873, 8.886, 7.912], [4.704, 5.362, 10.133], [0.693, 5.272, 7.049], [4.832, 9.267, 11.153], [5.387, 1.68, 12.318], [3.574, 0.929, 6.257], [9.287, 2.164, 8.848], [5.261, 2.739, 9.878], [3.861, 0.274, 7.732], [3.652, 9.959, 12.076], [2.281, 0.068, 5.745], [0.505, 9.523, 9.432], [1.167, 0.469, 14.497], [10.302, 5.126, 11.865], [4.021, 6.21, 12.511], [0.904, 6.534, 9.796], [9.072, 1.331, 10.243], [7.465, 4.903, 12.607], [2.224, 0.12, 11.751], [7.872, 6.982, 7.796], [10.147, 10.115, 5.694], [5.003, 0.852, 5.458], [6.115, 8.851, 12.019], [0.35, 8.035, 10.014], [0.218, 3.897, 7.714], [6.225, 2.418, 11.164], [2.307, 1.748, 11.891], [9.927, 5.966, 6.278], [1.153, 6.205, 8.277], [4.231, 7.948, 10.438], [7.592, 0.254, 5.468], [1.066, 10.288, 12.895], [3.555, 4.084, 8.222], [7.551, 1.525, 10.742], [0.637, 4.534, 14.641], [6.587, 3.89, 11.715], [1.066, 2.603, 11.266], [6.264, 4.364, 6.463], [3.863, 6.448, 10.957], [9.669, 10.353, 9.863], [10.242, 5.523, 10.303], [4.898, 4.13, 9.136], [10.106, 1.897, 11.398], [6.743, 2.852, 6.014], [3.355, 4.049, 6.596], [1.066, 4.043, 12.009], [0.94, 9.397, 7.847], [4.732, 4.597, 5.908], [8.635, 9.6, 5.996], [7.534, 8.291, 9.938], [4.565, 9.527, 22.726], [5.097, 10.324, 14.648], [0.872, 0.573, 19.938], [5.439, 5.684, 19.626], [9.327, 4.268, 18.85], [7.334, 0.78, 24.486], [2.036, 9.525, 22.52], [0.794, 2.527, 24.108], [7.334, 7.783, 24.498], [1.922, 7.727, 14.108], [7.334, 4.276, 24.492], [4.891, 4.281, 24.534], [4.598, 0.942, 19.341], [4.891, 7.775, 24.537], [4.57, 2.529, 22.721], [6.194, 8.122, 19.877], [3.537, 3.688, 14.321], [8.07, 4.282, 20.634], [2.95, 4.338, 20.816], [4.473, 4.246, 17.067], [6.039, 2.528, 24.115], [9.813, 9.526, 22.729], [4.455, 1.65, 14.04], [2.949, 6.008, 18.738], [7.264, 2.238, 20.393], [4.892, 0.78, 24.537], [7.285, 6.036, 22.537], [6.038, 9.527, 24.118], [0.37, 7.678, 17.19], [0.808, 8.062, 20.097], [8.177, 0.623, 17.555], [0.789, 6.028, 24.111], [1.717, 2.299, 20.4], [2.058, 9.603, 20.432], [3.227, 7.688, 20.864], [3.451, 7.777, 23.006], [6.034, 6.028, 24.118], [0.224, 3.402, 19.927], [5.543, 2.876, 19.568], [8.698, 7.779, 23.019], [2.792, 5.879, 15.707], [7.284, 9.529, 22.533], [4.142, 4.254, 19.098], [4.568, 6.029, 22.718], [10.146, 4.281, 24.539], [8.195, 1.907, 15.91], [2.087, 7.78, 24.484], [8.56, 0.767, 20.965], [9.814, 6.031, 22.725], [1.822, 6.166, 20.378], [7.4, 9.664, 20.391], [3.249, 0.82, 20.968], [3.454, 4.278, 23.003], [5.892, 0.624, 20.942], [1.981, 3.25, 16.561], [2.041, 2.53, 22.52], [8.29, 6.186, 18.694], [2.088, 4.274, 24.477], [7.179, 6.286, 20.352], [3.456, 0.778, 23.003], [8.702, 4.28, 23.018], [10.147, 0.779, 24.537], [9.817, 2.531, 22.725], [0.793, 9.525, 24.11], [0.146, 5.798, 19.362], [8.704, 0.779, 23.015], [2.087, 0.775, 24.474], [3.108, 2.411, 18.945], [9.811, 7.661, 18.78], [2.038, 6.034, 22.524], [10.145, 7.776, 24.542], [7.29, 2.533, 22.531], [5.257, 9.864, 16.276], [2.688, 0.9, 14.648], [4.394, 7.646, 18.934], [7.311, 4.554, 14.195], [8.478, 2.345, 18.71], [6.706, 0.544, 18.824], [2.267, 5.769, 13.498], [8.831, 9.523, 18.682], [0.244, 1.78, 14.788], [3.274, 4.279, 15.912], [0.008, 8.404, 13.455], [9.917, 3.872, 16.904], [0.249, 6.392, 12.724], [6.945, 9.776, 16.557], [7.281, 6.428, 12.044], [4.681, 0.63, 17.205], [8.52, 7.834, 20.88], [7.208, 3.316, 15.564], [3.531, 9.64, 19.074], [5.696, 2.534, 15.269], [0.458, 3.324, 15.697], [2.099, 8.055, 16.116], [4.276, 8.435, 16.748], [7.16, 4.133, 16.94]]}, "structure_after_r2SCAN": {"cell_angstrom": [10.5, 10.5, 30.0], "elements": "O O O O Si O O Si Si Si O O Si O O O O Si Si O O O O O Si Si O Si O O O O O Si Si Si O Si Si Si Si O O O O O O Si O O O O O O O O O O Si Si Si O O Si O O Si O O O Si O O O O O Hf O O Hf O O O O Hf O O O O O O O Hf O Hf O Hf O O Hf O O Hf Hf Hf Hf O Hf Hf O O Hf O O Hf O O O O O O Hf Hf O Hf O O O O O Hf Hf Hf O O Hf O Hf O O Hf O O O V O Lu O O O Lu O O V Lu O O O O O O V O O V Lu O O", "tags": "101101000001100010010001011001010111111110001101100101011110111010010001211112222122122111112211122211121112211212122121211121121212222212211222111111111111111111111111", "positions_angstrom": [[2.229, 6.283, 10.657], [8.428, 9.501, 7.605], [1.333, 2.647, 9.694], [0.627, 9.669, 15.346], [6.46, 1.243, 6.128], [8.736, 8.553, 12.372], [7.334, 5.438, 5.845], [0.918, 10.482, 6.643], [5.293, 10.36, 8.373], [8.407, 6.592, 6.304], [3.147, 2.494, 6.212], [8.966, 4.395, 12.334], [7.464, 8.004, 11.579], [2.041, 4.934, 6.182], [6.105, 4.55, 8.095], [6.341, 0.931, 7.721], [5.173, 10.337, 9.981], [0.314, 2.493, 8.455], [7.405, 8.448, 8.3], [1.711, 10.177, 10.302], [0.814, 1.424, 7.365], [8.409, 8.034, 5.473], [5.873, 8.886, 7.912], [4.694, 5.365, 10.128], [0.693, 5.272, 7.049], [4.823, 9.258, 11.155], [5.38, 1.668, 12.308], [3.574, 0.929, 6.257], [9.287, 2.164, 8.848], [5.252, 2.737, 9.874], [3.861, 0.274, 7.732], [3.642, 9.948, 12.088], [2.281, 0.068, 5.745], [0.494, 9.514, 9.431], [1.173, 0.438, 14.524], [10.286, 5.115, 11.875], [4.001, 6.175, 12.514], [0.887, 6.526, 9.797], [9.059, 1.325, 10.236], [7.444, 4.888, 12.62], [2.201, 0.089, 11.772], [7.872, 6.982, 7.796], [10.147, 10.115, 5.694], [5.003, 0.852, 5.458], [6.11, 8.841, 12.018], [0.326, 8.024, 9.998], [0.218, 3.897, 7.714], [6.216, 2.411, 11.156], [2.269, 1.718, 11.916], [9.927, 5.966, 6.278], [1.153, 6.205, 8.277], [4.208, 7.939, 10.456], [7.592, 0.254, 5.468], [1.059, 10.246, 12.928], [3.555, 4.084, 8.222], [7.535, 1.513, 10.727], [0.607, 4.498, 14.643], [6.589, 3.879, 11.704], [1.042, 2.582, 11.278], [6.264, 4.364, 6.463], [3.843, 6.436, 10.963], [9.66, 10.349, 9.854], [10.229, 5.517, 10.316], [4.898, 4.13, 9.136], [10.079, 1.887, 11.406], [6.743, 2.852, 6.014], [3.355, 4.049, 6.596], [1.049, 4.028, 12.014], [0.94, 9.397, 7.847], [4.732, 4.597, 5.908], [8.635, 9.6, 5.996], [7.529, 8.279, 9.937], [4.653, 9.45, 22.75], [5.112, 10.279, 14.638], [0.975, 0.498, 19.977], [5.54, 5.598, 19.625], [9.411, 4.196, 18.902], [7.422, 0.703, 24.51], [2.124, 9.448, 22.544], [0.882, 2.45, 24.132], [7.421, 7.706, 24.522], [1.902, 7.685, 14.138], [7.421, 4.199, 24.516], [4.978, 4.204, 24.558], [4.681, 0.868, 19.341], [4.978, 7.698, 24.561], [4.657, 2.452, 22.745], [6.281, 8.042, 19.904], [3.51, 3.63, 14.329], [8.164, 4.207, 20.668], [3.049, 4.265, 20.833], [4.461, 4.144, 17.066], [6.127, 2.45, 24.139], [9.9, 9.449, 22.753], [4.455, 1.606, 14.032], [3.034, 5.937, 18.756], [7.341, 2.162, 20.419], [4.98, 0.702, 24.561], [7.373, 5.959, 22.561], [6.125, 9.45, 24.142], [0.458, 7.62, 17.228], [0.908, 7.995, 20.11], [8.235, 0.561, 17.563], [0.876, 5.95, 24.135], [1.818, 2.22, 20.423], [2.155, 9.527, 20.457], [3.328, 7.614, 20.885], [3.539, 7.7, 23.03], [6.121, 5.951, 24.142], [0.336, 3.322, 19.921], [5.619, 2.792, 19.586], [8.786, 7.702, 23.043], [2.788, 5.833, 15.736], [7.371, 9.452, 22.557], [4.228, 4.175, 19.114], [4.656, 5.952, 22.742], [10.234, 4.204, 24.563], [8.197, 1.879, 15.929], [2.175, 7.703, 24.508], [8.64, 0.691, 20.982], [9.902, 5.954, 22.749], [1.921, 6.094, 20.4], [7.49, 9.59, 20.403], [3.355, 0.741, 20.987], [3.542, 4.201, 23.027], [5.984, 0.542, 20.951], [1.936, 3.226, 16.582], [2.128, 2.453, 22.544], [8.374, 6.11, 18.723], [2.175, 4.197, 24.501], [7.266, 6.215, 20.374], [3.544, 0.7, 23.027], [8.79, 4.202, 23.042], [10.235, 0.702, 24.561], [9.904, 2.454, 22.749], [0.88, 9.448, 24.134], [0.224, 5.733, 19.418], [8.792, 0.702, 23.039], [2.175, 0.698, 24.498], [3.189, 2.332, 18.954], [9.895, 7.588, 18.821], [2.126, 5.957, 22.548], [10.233, 7.698, 24.566], [7.377, 2.456, 22.555], [5.33, 9.798, 16.254], [2.695, 0.855, 14.67], [4.488, 7.571, 18.939], [7.277, 4.526, 14.202], [8.542, 2.282, 18.723], [6.773, 0.468, 18.824], [2.257, 5.726, 13.52], [8.894, 9.446, 18.681], [0.247, 1.748, 14.792], [3.253, 4.22, 15.926], [-0.038, 8.362, 13.531], [9.877, 3.875, 16.907], [0.234, 6.371, 12.745], [7.023, 9.729, 16.516], [7.255, 6.414, 12.056], [4.758, 0.546, 17.21], [8.617, 7.764, 20.896], [7.189, 3.271, 15.572], [3.607, 9.559, 19.078], [5.684, 2.468, 15.274], [0.414, 3.297, 15.71], [2.166, 8.037, 16.131], [4.371, 8.362, 16.746], [7.1, 4.073, 16.949]]}, "run_times": ["melt and quench of 2 cells with the learned potential PET-MAD, 64 runs (168 atoms): 2,407 to 5,410 s each on 4 vCPUs (AMD EPYC, Intel Xeon).", "r²SCAN relaxation, 128 runs (168 atoms): 108 to 1,601 s each on 16 vCPUs (AMD EPYC, Intel Xeon).", "HSE06 single point, 4 runs (168 atoms): 664 to 1,218 s each on 16 vCPUs (AMD EPYC, Intel Xeon)."]}